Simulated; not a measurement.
{"conductor": "TiSi2 (C54)", "space_group": "Fddd", "boundary": "(131) twin boundary", "disorientation_deg": 67, "guest": "Zn in place of Ti", "series": ["The resistance that guests add to the (131) twin boundary of TiSi2 (C54)", "The resistance that Zn adds to conductors' grain boundaries"], "method": "Landauer transmission at zero bias between two semi-infinite perfect crystals, from plane-wave PAW DFT in our DFT code, in r²SCAN, PBEsol and LAK (the meta-GGA of Lebeda, Aschebrock and Kümmel), all on one structure. The junction's potential comes from a slab of 132 atoms, with about 15 Å or more of each crystal, k-points that span 38 Å or more, a Gaussian smearing of 0.1 eV and no search for lower electronic states. Each crystal's potential comes from a bulk run of its own. The plane waves fade out smoothly around 360 eV in r²SCAN, 330 eV in PBEsol and 570 eV in LAK. The conductance per area, G, is averaged over the electrons' energies at 300 K, with the atoms at rest, and is summed over 751 inequivalent k-points in r²SCAN, which the program refined. With G₁ and G₂ the perfect crystals' ballistic conductances, the specific resistance is 1/G − (1/G₁ + 1/G₂)/2, a formula that takes the arriving electrons' directions to be randomised. 1 fΩ m² is 10⁻¹⁵ Ω m². Those sizes and methods are of the cell with 2.74 guests per nm². The clean boundary has the same cutoffs, in its own repeat.", "structure_found_by": "The clean boundary is flat, ordered and at 0 K. 1,175 trials on interatomic potentials, ranked by the learned potential PET-MAD, proposed its forms, at the crystal's own composition. r²SCAN relaxed the best in a periodic bicrystal, whose boundaries are about 14 Å apart, and this is the lowest that ended soundly, or the simplest that ties with it. It was then set between two perfect crystals at r²SCAN's lattice, which were held at the offset of that bicrystal's grains, and r²SCAN relaxed the 21 Å between them again, in a slab with about 7 Å or more of each. At 1.37 guests per nm², a learned potential proposed the guest's sites, r²SCAN relaxed 6 of them, and the lowest sound one was taken. Each denser cell starts from that site in a smaller repeat, with no new search, so it needn't be the lowest form at its coverage, and whether it would form wasn't calculated. Every cell was relaxed as a bicrystal with guests at one of its two boundaries, whose grains could part and slide, and then between perfect crystals as the clean one was. The guests are an ordered array, and not a random one. The dilute guest had no moment over 0.1 μB, so no cell has spin.", "tests": "On 15 ordered grain boundaries in 11 conductors, 25 Å of each crystal in the slab changed the resistance by at most 0.5%. Relaxing a region about 10 Å thicker around each of those boundaries changed its resistance by at most 2%. As a second code, SIESTA with TBtrans repeated 200 of our smaller ordered boundaries in PBEsol, on the same structures and by the same formula. Of those, 95 had a guest, and 183 were drawn at random. It gave no result on 2 more. Our DFT code's whole resistance differed from SIESTA's by a median 1.3%, and by at most 20%. In seven null tests, in which the guest was the host's own atom in a shaken supercell, the resistance came within 1.5% of the clean boundary's, and our margin for a real change is twice that. Without the refined run, what the guests add in the main method moved by a median 0.2% of the clean boundary's resistance, and by at most 3%, in 51 cells of 19 cases. A null test at copper's coherent twin was then 3.6% off, so without that run the margin is 7% at a boundary that reflects under a tenth.", "lab_check": "We found no usable measurement of what a known amount of an impurity adds to a boundary's resistance. On elemental metals' clean boundaries this method missed its lab check, as in earlier studies, since real polycrystals resisted up to several times as much.", "the_dilute_site": {"about": "In r²SCAN, PBEsol and RPBE, on r²SCAN's structures, scaled to each method's lattice, at a fixed length and at 0 K. A negative energy favours the boundary over the guest's lowest such site in the bulk. In 20 tests, twice the area moved such an energy by about 0.04 eV on average (3 to 6% of the mean size), and by 0.2 eV at most. The lab check above isn't of these energies.", "sort": "in place of Ti", "distance_from_the_boundary's_plane_A": 2.26, "segregation_energy_eV": {"r²SCAN": -0.67, "PBEsol": -0.67, "RPBE": -0.63}}, "by_coverage": [{"guests_per_nm2": 1.37, "guests'_spacing_along_their_rows_and_between_those_A": [8.3, 8.8], "doubts": ["Some of these results are doubtful; see the notes after them."], "results": {"r²SCAN": {"specific_resistance_fOhm_m2": 2.08, "conductance_per_fOhm_m2": 0.2716, "perfect_crystal's_ballistic_conductance_per_fOhm_m2": 0.623, "percent_of_channels_reflected": 56.4, "program's_estimate_of_the_k_sum's_error_in_the_conductance_percent": 0.7}, "PBEsol": {"specific_resistance_fOhm_m2": 2.07, "conductance_per_fOhm_m2": 0.2719, "perfect_crystal's_ballistic_conductance_per_fOhm_m2": 0.623, "percent_of_channels_reflected": 56.3, "program's_estimate_of_the_k_sum's_error_in_the_conductance_percent": 0.7}, "LAK": {"specific_resistance_fOhm_m2": 2.04, "conductance_per_fOhm_m2": 0.2755, "perfect_crystal's_ballistic_conductance_per_fOhm_m2": 0.628, "percent_of_channels_reflected": 56.1, "program's_estimate_of_the_k_sum's_error_in_the_conductance_percent": 0.7}}, "clean_boundary's_specific_resistance_fOhm_m2": {"r²SCAN": 1.94, "PBEsol": 1.92, "LAK": 1.91}, "added_resistance_fOhm_m2": {"r²SCAN": 0.14, "PBEsol": 0.15, "LAK": 0.13}, "added_as_percent_of_the_clean": {"r²SCAN": 7, "PBEsol": 8, "LAK": 7}, "agreement": "All 3 methods with a value have it raise the resistance, by 7% to 8%.", "in_r²SCAN": {"guest's_neighbours_within_1.25_times_its_shortest_bonds_A": {"Si": [2.49, 2.49, 2.58, 2.64, 2.66, 2.67, 2.67, 3.05, 3.07], "Ti": [2.89, 2.95]}, "widening_over_the_clean_boundary_A": 0.05, "grains'_slide_from_the_start_A": 0.04, "largest_change_in_a_distance_under_3.5_A_from_the_start_A": 0.07, "guest's_Bader_charge_e": 0.2}, "notes_on_the_results": {"doubts": ["In r²SCAN and PBEsol and LAK this cell or the clean one lacks the second, refined self-consistent run, so their difference is less sure."]}}, {"guests_per_nm2": 2.74, "guests'_spacing_along_their_rows_and_between_those_A": [4.9, 7.5], "doubts": ["Some of these results are doubtful; see the notes after them."], "results": {"r²SCAN": {"specific_resistance_fOhm_m2": 2.38, "conductance_per_fOhm_m2": 0.2509, "perfect_crystal's_ballistic_conductance_per_fOhm_m2": 0.624, "percent_of_channels_reflected": 59.8, "program's_estimate_of_the_k_sum's_error_in_the_conductance_percent": 0.7}, "PBEsol": {"specific_resistance_fOhm_m2": 2.41, "conductance_per_fOhm_m2": 0.2488, "perfect_crystal's_ballistic_conductance_per_fOhm_m2": 0.623, "percent_of_channels_reflected": 60.0, "program's_estimate_of_the_k_sum's_error_in_the_conductance_percent": 0.7}, "LAK": {"specific_resistance_fOhm_m2": 2.3, "conductance_per_fOhm_m2": 0.257, "perfect_crystal's_ballistic_conductance_per_fOhm_m2": 0.628, "percent_of_channels_reflected": 59.1, "program's_estimate_of_the_k_sum's_error_in_the_conductance_percent": 0.7}}, "clean_boundary's_specific_resistance_fOhm_m2": {"r²SCAN": 1.94, "PBEsol": 1.92, "LAK": 1.91}, "added_resistance_fOhm_m2": {"r²SCAN": 0.44, "PBEsol": 0.49, "LAK": 0.39}, "added_as_percent_of_the_clean": {"r²SCAN": 23, "PBEsol": 26, "LAK": 20}, "agreement": "All 3 methods with a value have it raise the resistance, by 20% to 26%.", "in_r²SCAN": {"guest's_neighbours_within_1.25_times_its_shortest_bonds_A": {"Si": [2.46, 2.52, 2.65, 2.7, 2.73, 2.74, 2.75, 2.87, 3.03, 3.09], "Ti": [2.94, 3.02]}, "widening_over_the_clean_boundary_A": 0.08, "grains'_slide_from_the_start_A": 0.14, "largest_change_in_a_distance_under_3.5_A_from_the_start_A": 0.27, "guest's_Bader_charge_e": 0.21}, "notes_on_the_results": {"doubts": ["In r²SCAN and PBEsol and LAK this cell or the clean one lacks the second, refined self-consistent run, so their difference is less sure."]}}], "the_boundary": {"about": "In r²SCAN, for the clean boundary in the periodic bicrystal. A bond joins unlike atoms within 3.47 Å. An atom is disturbed if its neighbours lie, as a root mean square, over a tenth of the shortest bond from their places in either grain.", "lattice_constants_A": [4.779, 8.228, 8.521], "energy_J_m2": 0.543, "excess_volume_A3_per_A2": -0.03, "repeat's_area_A2": 36.6, "the_boundary's_plane_is": "no mirror or glide plane", "disturbed_atoms_per_nm2": 32.8, "net_bonds_missing_per_nm2": 2.7, "shortest_distances_A": {"bicrystal": {"Si–Si": 2.42, "Si–Ti": 2.49, "Ti–Ti": 3.11}, "bulk": {"Si–Si": 2.52, "Si–Ti": 2.55, "Ti–Ti": 3.19}}}, "structure_at_2.74_guests_per_nm2": {"guest's_place_among_the_atoms_between_counted_from_0": 21, "repeat_in_the_plane_A": [[4.885, 0.0, 0.0], [1.3787, 7.4844, 0.0]], "lower_crystal": {"fills_the_heights_below_A": 2.961, "vectors_A": [[-4.885, 0.0, 0.0], [-1.3787, -7.4844, 0.0], [-2.5475, -3.482, 2.2912]], "atoms_A": [["Ti", 2.497, 3.43, 12.412], ["Ti", 3.771, 4.04, 9.548], ["Si", 5.044, 3.915, 5.567], ["Si", 5.044, 5.385, 7.801], ["Si", 3.771, 2.514, 7.229], ["Si", 3.771, 5.566, 11.868]]}, "atoms_between_A": [["Si", 3.878, 4.864, 3.225], ["Ti", 5.045, 2.393, 3.254], ["Si", 2.707, 7.398, 3.281], ["Si", 1.433, 6.007, 4.935], ["Ti", 2.604, 3.521, 4.976], ["Si", 3.772, 1.044, 4.998], ["Si", 1.33, 1.379, 5.504], ["Ti", 3.875, 6.39, 5.541], ["Si", 5.05, 3.92, 5.557], ["Si", 3.772, 2.52, 7.207], ["Ti", 0.055, 0.031, 7.254], ["Si", 2.598, 5.048, 7.286], ["Si", 5.039, 5.391, 7.796], ["Ti", 1.324, 2.911, 7.846], ["Si", 2.495, 0.441, 7.873], ["Si", 2.596, 6.467, 9.418], ["Si", 4.843, 1.578, 9.457], ["Ti", 3.761, 4.06, 9.552], ["Si", 2.499, 1.937, 10.035], ["Si", 1.323, 4.448, 10.151], ["Ti", 5.04, 6.923, 10.242], ["Zn", 1.267, 0.489, 11.594], ["Si", 4.862, 3.219, 11.807], ["Si", 3.723, 5.544, 12.067], ["Si", 1.287, 5.739, 12.422], ["Si", 3.838, 1.012, 12.433], ["Ti", 2.431, 3.328, 12.434], ["Si", 0.95, 1.878, 14.081], ["Ti", 4.808, 4.404, 14.196], ["Si", 3.591, 6.81, 14.291], ["Si", 5.999, 6.57, 14.791], ["Ti", 3.455, 1.499, 14.852], ["Si", 2.374, 3.925, 14.933], ["Ti", 1.063, 0.4, 16.437], ["Si", 3.624, 5.416, 16.452], ["Si", 4.774, 2.876, 16.532], ["Si", 2.323, 2.538, 17.042], ["Ti", 1.177, 5.001, 17.05], ["Si", 3.512, -0.008, 17.133], ["Si", 4.788, 1.389, 18.781], ["Ti", 3.612, 3.859, 18.8], ["Si", 2.438, 6.345, 18.815], ["Si", 4.884, 5.997, 19.339], ["Ti", 2.347, 0.993, 19.365], ["Si", 1.171, 3.476, 19.393], ["Si", 2.445, 4.87, 21.053], ["Ti", 6.159, 7.346, 21.082], ["Si", 3.614, 2.338, 21.117], ["Si", 1.172, 1.999, 21.623], ["Ti", 4.885, 4.475, 21.65], ["Si", 3.718, 6.952, 21.683], ["Si", 3.612, 0.866, 23.343], ["Ti", 2.446, 3.348, 23.373], ["Si", 1.277, 5.823, 23.395]], "upper_crystal": {"fills_the_heights_above_A": 23.659, "vectors_A": [[4.885, 0.0, 0.0], [1.3787, 7.4844, 0.0], [2.5475, 3.482, 2.2912]], "atoms_A": [["Ti", 3.719, 3.955, 26.237], ["Ti", 2.445, 3.345, 23.373], ["Si", 1.171, 3.469, 19.392], ["Si", 1.171, 1.999, 21.626], ["Si", 2.445, 4.871, 21.053], ["Si", 2.445, 1.818, 25.693]]}}, "run_times": ["r²SCAN relaxation between two leads, in our DFT code (90 atoms): 16 s on one H200.", "r²SCAN relaxation of a bicrystal and its third vector, in our DFT code, 2 runs (144 atoms): 134 to 300 s each on 32 vCPUs (AMD EPYC, Intel Xeon).", "r²SCAN relaxation between two leads, in our DFT code, 2 runs (90 to 180 atoms): 60 to 234 s each on 32 vCPUs (AMD EPYC).", "r²SCAN transmission in our DFT code, 2 runs (132 to 264 atoms): 95 to 199 s each on one H100.", "PBEsol transmission in our DFT code, 2 runs (132 to 264 atoms): 76 to 181 s each on one H100.", "LAK transmission in our DFT code (264 atoms): 288 s on one H100.", "r²SCAN transmission in our DFT code (132 atoms): 889 s on 32 vCPUs (AMD EPYC).", "PBEsol transmission in our DFT code (132 atoms): 740 s on 32 vCPUs (AMD EPYC).", "LAK transmission in our DFT code, 2 runs (132 atoms): 1,197 to 2,499 s each on 32 vCPUs (AMD EPYC, Intel Xeon).", "r²SCAN relaxation of a bicrystal and its third vector, in our DFT code, 2 runs (72 atoms): 118 to 181 s each on 16 vCPUs (Intel Xeon, Intel Xeon Platinum 8375C)."]}